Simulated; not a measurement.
{"formula": "La5Ru2Pd", "space_group": "I4/mcm", "property": "Bader charges", "method": {"name": "r²SCAN, with Bader's analysis of the density", "program": "our DFT code", "known_error": "In our tests on over 100 crystals, our DFT code's and VASP's mean charges of an element differed by 0.01 e in the median, and by about 0.3 e at most, in perchlorates, where our DFT code's match a calculation with all the electrons."}, "notes": ["Sites are numbered by element in the order of the structure's list, and are given only where an element's atoms differ by 0.05 e or more.", "A Bader charge is not an oxidation state: in a salt it's usually smaller, and in an alloy it also counts how the atoms share the space.", "Our own script averages the atoms' charges, and gives any maximum of the density on a bond between two like atoms of a non-metal or metalloid to those atoms.", "Electrons between the atoms, as in an electride, count as an atom's unless the density has a maximum there."], "values": {"mean_charges_e": {"La": 1.01, "Ru": -1.66, "Pd": -1.74}, "charges_of_unlike_sites_e": {"La1": 0.97, "La2": 1.02}, "mean_basin_volumes_Å3": {"La": 25.6, "Ru": 26.7, "Pd": 34.4}}, "structure": {"cell": {"a": 7.859, "c": 13.977}, "sites": [["La", "4c", 0, 0, 0], ["La", "16l", 0.1674, 0.6674, 0.1345], ["Ru", "8h", 0.3588, 0.8588, 0], ["Pd", "4a", 0, 0, 0.25]], "relaxed_in": "r²SCAN", "starting_structure": "a calculated one from the Alexandria database"}, "ground_state": {"method": "r²SCAN", "program": "our DFT code", "energy_above_hull_meV_per_atom": 44, "magnetic_order": "none"}, "run_times": {"this_property": ["Our DFT code, r²SCAN single point with Bader charges (16 atoms, 200 k-points): 50 s on 4 vCPUs (AMD EPYC)."]}}